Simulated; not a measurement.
{"formula": "MgCdTe2", "space_group": "Pmc2_1", "property": "second-order optical susceptibility", "method": {"name": "r²SCAN perturbation theory to third order, for the electrons at low frequency with the ions held, on the structure from r²SCAN+rVV10", "program": "The DFT code, with our own scripts for the figures over directions", "known_error": "In our tests on 17 crystals with gaps over 1.5 eV in r²SCAN, a main entry was typically 15% from the one measured with infrared light and at worst 3 times it, in NaNO₂, and small entries were far rougher."}, "notes": ["The response has local fields but no excitons, and keeps r²SCAN's own gap, which is about 2.1 eV on its k-mesh, though a mesh can miss the band edges.", "d is half of χ⁽²⁾, in Voigt's notation with x, y and z along a, b and c. Symmetry, and Kleinman's at low frequency, gives the entries that aren't listed, and all change sign in the inverted crystal.", "A powder's d is Kurtz and Perry's root mean square over orientations, which ignores phase matching. The largest d is a size, without its sign.", "The values leave out spin–orbit coupling.", "The remaining notes are on the crystal's structure and ground state.", "The gap in r²SCAN+rVV10 is typically 20 to 30% too narrow, by our tests.", "With spin–orbit coupling a gap in r²SCAN+rVV10 is usually too narrow, so it needn't be nearer the real one than the gap without."], "values": {"powder_d_pm_per_V": 15.2, "largest_d_with_pump_and_harmonic_polarised_alike_pm_per_V": 30.1, "light_polarised_for_that_d": "along c", "d_pm_per_V": {"d33": -30.1, "d32": 13.2, "d31": 12.8}, "refractive_indices_for_light_polarised": {"along a": 2.445, "along b": 2.431, "along c": 2.455}, "miller_ratio_pm_per_V": 0.123}, "structure": {"cell": {"a": 4.588, "b": 7.908, "c": 7.498}, "sites": [["Mg", "2a", 0, 0.1665, 0], ["Cd", "2b", 0.5, 0.3332, 0.4986], ["Te", "2a", 0, 0.1639, 0.6283], ["Te", "2b", 0.5, 0.3293, 0.1211]], "relaxed_in": "r²SCAN+rVV10", "starting_structure": "a calculated one from the Alexandria database"}, "ground_state": {"method": "r²SCAN+rVV10", "program": "dft", "energy_above_hull_meV_per_atom": 4, "magnetic_order": "none"}, "notes_on_the_results": {"notes": ["Miller's ratio is the powder's d over the cube of the mean linear susceptibility. The run bounds its own numerical error at 0.01 pm/V in an entry of d."]}, "run_times": {"this_property": ["r²SCAN DFPT Raman tensors and χ⁽²⁾ with their ground state (8 atoms, 45 k-points, 588-point k-mesh for the density and further k-points of its own for the field's response): 6.3 min on 16 vCPUs (AMD EPYC)."]}}